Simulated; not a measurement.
{"formula": "Cu5Sc5O13", "space_group": "P1", "property": "surface energy and band edges", "of": {"face": "(2 1 1)", "terminations": ["O, with O at 0.08 Å and 2 O at 0.17 Å beneath it as cut", "O, with 3 O at 0.12 Å beneath it as cut"]}, "method": {"name": "r²SCAN on a slab, with HSE06 for the band edges that are marked so", "program": "dft", "known_error": "Magnets with a gap are untested, and on ten faces of other crystals ionisation energies were on average 0.8 eV too low in r²SCAN and 0.4 eV off in HSE06, and up to 1.7 and 1.1 too low."}, "notes": ["Those differ slightly, which adds to the error of any difference between the runs, and can by itself fail a check.", "The slab was started in the crystal's magnetic order, and no other was tried at the face.", "The band edges given are the crystal's own.", "The surface stress is rough: in our test on one face of a metal, it went from 0.8 to 1.9 N/m with the mesh and the thickness.", "The moments are sizes, for each element's outermost atoms, however deep those lie. Each is within a sphere whose radius is about 0.4 of its atom's shortest bond, so a change in that bond at the face changes the value by that alone.", "The cut breaks 10.2 Sc–O (2.11 to 2.21 Å) and 3.1 Cu–O (1.90 to 1.95 Å) bonds per nm², for the two new faces together.", "The slab's two sides differ, so its energy and stress are their means, and any pair of numbers is in the order of the terminations.", "The slab's atoms weren't shaken in DFT, so any distortion that orders the orbitals at the face may have been missed. In our tests with a U on six faces whose ions have a choice of orbitals, shaking lowered two surface energies, by 12 and 23%.", "The slab is bare and stoichiometric. A learned potential (PET-OMat) chose its cut and starting positions, from which r²SCAN relaxed it, with its middle held. A reconstruction may have been missed.", "The remaining notes are on the crystal's structure and ground state.", "r²SCAN can choose the wrong magnetic order, or give one to a crystal that really has none."], "caution": "Some of these results are doubtful; see the notes after them.", "values": {"mean_surface_energy_J_per_m2": 0.9, "ionisation_energy_eV": [5.61, 4.95], "electron_affinity_eV": [5.38, 4.71], "ionisation_energy_hse06_eV": [6.32, 5.33], "electron_affinity_hse06_eV": [5.51, 4.52], "work_function_eV": [5.53, 4.87], "mean_tensile_surface_stress_averaged_over_directions_N_per_m": 1.6, "outer_atoms_move_out_from_slab_middle_A": [{"O": 0.0}, {"O": -0.03}], "moment_within_spheres_of_topmost_atoms_μB": [{"Cu": {"least": 0.02, "greatest": 0.57}}, {"Cu": 0.45}], "their_moment_within_spheres_in_the_crystal_μB": [{"Cu": {"least": 0.13, "greatest": 0.55}}, {"Cu": 0.56}]}, "structure": {"cell": {"a": 5.748, "b": 5.948, "c": 8.702, "alpha": 71.32, "beta": 70.71, "gamma": 81.2}, "sites": [["Cu", "1a", 0, 0, 0], ["Cu", "1a", 0.16, 1.0007, 0.6283], ["Cu", "1a", 0.3537, 0.0085, 0.2411], ["Cu", "1a", 0.5577, 1, 0.8449], ["Cu", "1a", 0.7501, 0.0157, 0.4428], ["Sc", "1a", 0.0619, 0.5141, 0.3305], ["Sc", "1a", 0.2613, 0.4582, 0.9442], ["Sc", "1a", 0.4607, 0.5545, 0.524], ["Sc", "1a", 0.6643, 0.5118, 0.1282], ["Sc", "1a", 0.8616, 0.4602, 0.7379], ["O", "1a", 0.1625, 0.67, 0.7115], ["O", "1a", 0.1643, 0.3328, 0.5536], ["O", "1a", 0.2903, 0.0557, 0.0381], ["O", "1a", 0.3415, 0.3321, 0.1846], ["O", "1a", 0.3866, 0.6872, 0.2847], ["O", "1a", 0.4232, 0.9568, 0.446], ["O", "1a", 0.5272, 0.3358, 0.7482], ["O", "1a", 0.5726, 0.6648, 0.8963], ["O", "1a", 0.7424, 0.3426, 0.3713], ["O", "1a", 0.813, 0.6899, 0.4996], ["O", "1a", 0.8956, 0.0486, 0.8035], ["O", "1a", 0.9147, 0.3235, 0.979], ["O", "1a", 0.9911, 0.6703, 0.0928]], "relaxed_in": "r²SCAN", "starting_structure": "a calculated one from the Materials Project", "slab": {"atoms": 138, "thickness_A": 16.3, "surface_cell": {"a": 8.83, "b": 11.57, "gamma": 106.5}}}, "ground_state": {"method": "r²SCAN", "program": "dft", "energy_above_hull_meV_per_atom": 59, "magnetic_order": "ferrimagnetic"}, "notes_on_the_results": {"notes": ["The slab has next to no gap. That may be because its faces have states of their own or charge passes between them, but also because its d or f electrons have filled other orbitals than in the crystal, so all its values are doubtful.", "HSE06 was run on a mesh that is coarse for a slab with no gap, so its band edges are less sure.", "Another cut of this face gives 0.93 J/m², as the mean of its two sides.", "The remaining notes are on the crystal's structure and ground state.", "Without a U, the gap in r²SCAN of a compound with moments on an open d shell can be several times too narrow."]}, "run_times": {"this_property": ["The learned potential PET-OMat, first guess at the structure, which DFT may not use (23 atoms): 13 s on 4 vCPUs (AMD EPYC).", "The learned potential PET-OMat, screening and relaxations of candidate slabs, 4 runs: from 3.4 min (at most 200 atoms, 3 faces) to 14 min (at most 96 atoms, 15 faces) on 16 vCPUs (AMD EPYC), summing to 25 min.", "r²SCAN single point, 28 runs (spin-polarised): from 40 s (46 atoms, 12 k-points, cell with vacuum) to 14 min (69 atoms, 70 k-points, cell with vacuum) on 16 vCPUs (AMD EPYC), summing to 2.6 h.", "r²SCAN single point, 4 runs (138 atoms, 35 k-points, spin-polarised, cell with vacuum): 12 to 20 min each on 32 vCPUs (AMD EPYC), summing to 58 min.", "r²SCAN relaxation in a fixed cell, 15 runs (spin-polarised, cell with vacuum): from 88 s (46 atoms, 12 k-points, 6 steps) to 21 min (69 atoms, 35 k-points, 11 steps) on 16 vCPUs (AMD EPYC), summing to 75 min.", "r²SCAN relaxation in a fixed cell, 2 runs (138 atoms, 20 k-points, spin-polarised, cell with vacuum): 10 min (5 steps) and 19 min (7 steps) on 32 vCPUs (AMD EPYC).", "r²SCAN single point with band energies, 2 runs (138 atoms, 35 k-points, bands at 17 k-points, spin-polarised, cell with vacuum): 14 to 23 min each on 32 vCPUs (AMD EPYC).", "r²SCAN single point with band energies, 3 runs (spin-polarised): from 23 s (23 atoms, 40 k-points, bands at 1 k-point) to 10 min (69 atoms, 70 k-points, bands at 29 k-points, cell with vacuum) on 16 vCPUs (AMD EPYC), summing to 11 min.", "HSE06 single point with band energies, 2 runs (23 atoms, 40 k-points, spin-polarised): 2.9 min (bands at 5 k-points) and 2.9 min (bands at 7 k-points) on 16 vCPUs (AMD EPYC).", "PBEsol+U single point, 2 runs (23 atoms, 12 k-points, spin-polarised): 18 to 26 s each on 4 vCPUs (AMD EPYC).", "PBEsol+U search for the lowest filling of the orbitals (23 atoms, 12 k-points, spin-polarised, light settings): 67 s on 4 vCPUs (AMD EPYC).", "HSE06 single point with band energies (23 atoms, 40 k-points, bands at 5 k-points, spin-polarised): 15 min on 16 vCPUs (AMD EPYC).", "HSE06 single point, 2 runs (92 atoms, 6 k-points, spin-polarised, cell with vacuum): 13 to 21 min each on 32 vCPUs.", "HSE06 single point, 3 runs (46 atoms, 12 k-points, spin-polarised, cell with vacuum): 7.9 to 9.7 min each on 16 vCPUs (AMD EPYC), summing to 26 min.", "Together these used 169 vCPU-hours.", "These runs were for 6 cuts of its faces together."]}}